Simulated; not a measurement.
{"series": "surface segregation, as the cover changes (dopant: Pb; crystal: Si; face: (001)-2×1; strain: strained by +3.0% in its plane)", "what_changes": "the cover", "about": "These values are gathered from the members' own records, and the series may have further members that aren't given here. A pair of members is compared in the methods that have both. The methods disagree on it if two put it in opposite orders, each by more than any stated margin, and it's otherwise too close to tell if one is within that margin. Signs are counted likewise. A percentage is null where the mean size is within the margin. Agreement between methods doesn't show that they're right.", "quantities": [{"quantity": "the segregation energy from a deep layer to the lowest site in the outermost layer of the atoms that it replaces, with any cover left in place, in eV", "methods_and_checks": ["Plane-wave PAW DFT on slabs in the DFT code, with no zero-point terms. The structures were relaxed with r²SCAN+rVV10, and any other method is a single point on those. This sort of step missed our check against measurements. Against 6 measured segregation enthalpies on Si(001) and Ge(001), r²SCAN+rVV10 was off by 0.29 eV on average (53% of their mean size), and too low in 4. On the same structures the error was 0.30 eV (53%) in HSE06-D3(BJ), 0.26 eV (47%) in rev-vdW-DF2, 0.28 eV (51%) in RPBE. Of 9 differences over 0.3 eV between those cases, r²SCAN+rVV10 had the right sign in 8, and was off by 0.39 eV (72%) on average. The references are all one laboratory's, from growth that may not have reached equilibrium, and no compound was checked. RPBE has no dispersion term, so can put a state that dispersion binds, as it does a large adsorbed molecule, far too high. The methods' agreement is therefore also counted without it. "], "members": [{"member": "H", "r²SCAN+rVV10": 0.01, "HSE06-D3(BJ)": 0.07, "rev-vdW-DF2": -0.05, "RPBE": -0.06}, {"member": "none", "r²SCAN+rVV10": -1.54, "HSE06-D3(BJ)": -1.44, "rev-vdW-DF2": -1.65, "RPBE": -1.75}], "agreement": {"margin": 0.03, "all methods but RPBE": {"on_each_member's_sign": {"agree": 1, "disagree": 1}, "on_each_pair's_order": {"agree": 1, "disagree": 0}}, "all methods": {"on_each_member's_sign": {"agree": 1, "disagree": 1}, "on_each_pair's_order": {"agree": 1, "disagree": 0}}, "HSE06-D3(BJ) against r²SCAN+rVV10": {"on_each_member's_sign": {"agree": 1, "disagree": 0, "too_close_to_tell": 1}, "on_each_pair's_order": {"agree": 1, "disagree": 0}, "mean_difference": 0.08, "mean_absolute_difference_as_percent_of_the_mean_size": 10.3, "mean_absolute_difference_in_changes_between_members_as_percent_of_their_mean_size": 2.6}, "rev-vdW-DF2 against r²SCAN+rVV10": {"on_each_member's_sign": {"agree": 1, "disagree": 0, "too_close_to_tell": 1}, "on_each_pair's_order": {"agree": 1, "disagree": 0}, "mean_difference": -0.085, "mean_absolute_difference_as_percent_of_the_mean_size": 11.0, "mean_absolute_difference_in_changes_between_members_as_percent_of_their_mean_size": 3.2}, "RPBE against r²SCAN+rVV10": {"on_each_member's_sign": {"agree": 1, "disagree": 0, "too_close_to_tell": 1}, "on_each_pair's_order": {"agree": 1, "disagree": 0}, "mean_difference": -0.14, "mean_absolute_difference_as_percent_of_the_mean_size": 18.1, "mean_absolute_difference_in_changes_between_members_as_percent_of_their_mean_size": 9.0}}}, {"quantity": "the segregation energy from a deep layer to the lowest site in the second outermost layer of the atoms that it replaces, with any cover left in place, in eV", "methods_and_checks": ["Plane-wave PAW DFT on slabs in the DFT code, with no zero-point terms. The structures were relaxed with r²SCAN+rVV10, and any other method is a single point on those. This sort of step missed our check against measurements. Against 6 measured segregation enthalpies on Si(001) and Ge(001), r²SCAN+rVV10 was off by 0.29 eV on average (53% of their mean size), and too low in 4. On the same structures the error was 0.30 eV (53%) in HSE06-D3(BJ), 0.26 eV (47%) in rev-vdW-DF2, 0.28 eV (51%) in RPBE. Of 9 differences over 0.3 eV between those cases, r²SCAN+rVV10 had the right sign in 8, and was off by 0.39 eV (72%) on average. The references are all one laboratory's, from growth that may not have reached equilibrium, and no compound was checked. RPBE has no dispersion term, so can put a state that dispersion binds, as it does a large adsorbed molecule, far too high. The methods' agreement is therefore also counted without it. "], "members": [{"member": "H", "r²SCAN+rVV10": -0.27, "HSE06-D3(BJ)": -0.22, "rev-vdW-DF2": -0.29, "RPBE": -0.27}, {"member": "none", "r²SCAN+rVV10": -0.42, "HSE06-D3(BJ)": -0.36, "rev-vdW-DF2": -0.52, "RPBE": -0.54}], "agreement": {"margin": 0.03, "all methods but RPBE": {"on_each_member's_sign": {"agree": 2, "disagree": 0}, "on_each_pair's_order": {"agree": 1, "disagree": 0}}, "all methods": {"on_each_member's_sign": {"agree": 2, "disagree": 0}, "on_each_pair's_order": {"agree": 1, "disagree": 0}}, "HSE06-D3(BJ) against r²SCAN+rVV10": {"on_each_member's_sign": {"agree": 2, "disagree": 0}, "on_each_pair's_order": {"agree": 1, "disagree": 0}, "mean_difference": 0.055, "mean_absolute_difference_as_percent_of_the_mean_size": 15.9, "mean_absolute_difference_in_changes_between_members_as_percent_of_their_mean_size": 6.7}, "rev-vdW-DF2 against r²SCAN+rVV10": {"on_each_member's_sign": {"agree": 2, "disagree": 0}, "on_each_pair's_order": {"agree": 1, "disagree": 0}, "mean_difference": -0.06, "mean_absolute_difference_as_percent_of_the_mean_size": 17.4, "mean_absolute_difference_in_changes_between_members_as_percent_of_their_mean_size": 53.3}, "RPBE against r²SCAN+rVV10": {"on_each_member's_sign": {"agree": 2, "disagree": 0}, "on_each_pair's_order": {"agree": 1, "disagree": 0}, "mean_difference": -0.06, "mean_absolute_difference_as_percent_of_the_mean_size": 17.4, "mean_absolute_difference_in_changes_between_members_as_percent_of_their_mean_size": 80.0}}}]}